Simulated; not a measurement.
{"formula": "LuTaO4", "space_group": "C2/c", "property": "electric field gradients and quadrupole couplings", "method": {"name": "r²SCAN", "program": "dft", "known_error": "In our tests on 74 crystals, 83 quadrupole couplings of various elements lay typically 10% from the measured ones, and within 25% four times in five, though small ones can be far off."}, "notes": ["The gradients are for atoms at rest. Vzz is the tensor's principal value of largest size. A coupling is the size of eQVzz/h, for the isotope's tabulated quadrupole moment Q (Stone, IAEA, INDC(NDS)-0833, 2021). A site's number counts its element's sites in the structure's order.", "Spin–orbit coupling is left out, which can move the gradients at and beside Lu and Ta. In our tests it moved some heavy elements' by next to nothing, and Bi's in Bi₂Se₃ by over half.", "The remaining notes are on the crystal's structure and ground state.", "In a wide-gap oxide of Ti, V, Nb, Ta, Mo or W, the gap in r²SCAN is typically 0 to 15% below the measured edge of absorption, by our tests."], "caution": "Some of these results are doubtful; see the notes after them.", "structure": {"cell": {"a": 6.919, "b": 10.831, "c": 5.025, "beta": 131.05}, "sites": [["Lu", "4e", 0, 0.1314, 0.25], ["Ta", "4e", 0, 0.6033, 0.25], ["O", "8f", 0.1612, 0.2888, 0.6608], ["O", "8f", 0.246, 0.4684, 0.2173]], "relaxed_in": "r²SCAN", "starting_structure": "a calculated one from the Materials Project"}, "values": {"sites": {"Lu": {"Vzz_1e21_V_per_m2": -7.23, "asymmetry": 0.84, "isotope": "175Lu", "quadrupole_coupling_size_MHz": 610, "highest_NQR_line_MHz": 121}, "Ta": {"Vzz_1e21_V_per_m2": -26.7, "asymmetry": 0.26, "isotope": "181Ta", "quadrupole_coupling_size_MHz": 2049, "highest_NQR_line_MHz": 436}, "O1": {"Vzz_1e21_V_per_m2": -1.33, "asymmetry": 0.75, "Vzz_axis": "at 67° to its shortest bond (to Ta)", "isotope": "17O", "quadrupole_coupling_size_MHz": 0.821, "highest_NQR_line_MHz": 0.226}, "O2": {"Vzz_1e21_V_per_m2": -2.23, "asymmetry": 0.3, "Vzz_axis": "at 88° to its shortest bond (to Ta)", "isotope": "17O", "quadrupole_coupling_size_MHz": 1.38, "highest_NQR_line_MHz": 0.407}}}, "ground_state": {"method": "r²SCAN", "program": "dft", "energy_above_hull_meV_per_atom": 0, "magnetic_order": "none"}, "notes_on_the_results": {"notes": ["By Löwdin's projections, O1's p orbital along the axis of Vzz holds 1.67 electrons, and the two across it 1.63 each on average; O2's p orbital along the axis of Vzz holds 1.71 electrons, and the two across it 1.64 each on average. These counts move charge from anions to cations, so they compare only between sites with like neighbours, and to about 0.03 electron. So small an imbalance says little about the gradient.", "Where the asymmetry is near 1, Vzz's sign and axis say little."]}, "run_times": {"this_property": ["r²SCAN single point with electric field gradients (12 atoms, 288 k-points): 29 s on 4 vCPUs (AMD EPYC).", "r²SCAN single point (12 atoms, 288 k-points): 25 s on 4 vCPUs (AMD EPYC).", "Together these used 3.6 vCPU-minutes."]}}